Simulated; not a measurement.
{"material": "Fm-3m Au(111) on Fm-3m NiSi₂(111)", "family": "joints between two conductors", "design": {"substrate": "NiSi2", "film": "Au", "fit": 1}, "method": "One abrupt interface between two stoichiometric slabs in vacuum, at 0 K, with the film strained to the substrate. Indices are on the axes of each space group's standard setting. Each crystal was relaxed beforehand in r²SCAN+rVV10 in VASP. The learned potential PET-MAD ranked its faces and endings, and with D3 chose the arrangement, and but for magnetic metals and some other magnets set the film's thinning and inner displacements and each slab's far face, which DFT holds as they are. r²SCAN+rVV10 in our DFT code (PAW, 480 eV, dipole correction) relaxed up to 6 Å on each side of the interface, and the same atoms of each slab alone, for up to three pairs of endings. The values are those of the pair with the highest work of separation less the cost of its two cuts, which is the potential's less what the bare slabs gain in DFT.", "check_against_measurements": {"summary": "The works were compared with published values for 30 pairs. The 6 pairs of solid elements, whose values rest on estimated surface energies, were 0.27 J/m² off (root mean square), but the 24 of a metal on a carbide, nitride or boride, mostly measured as liquid drops and then raised by 28% (the median by which the solid metals' calculated surface energies exceed their liquids' measured surface tensions), were 1.3 J/m² too high on average, and their differences hardly beat predicting none (1.15 against 1.26 J/m²). The work functions of 41 faces, nearly all of elements, were 0.31 eV off, and 0.11 eV too low on average. Works between other compounds, and the distance, are unchecked. About a fifth of the library was added after this comparison: most of its magnets, ordered alloys and semimetals, every crystal of over 24 atoms, and those with Pr, Nd or a noble gas.", "properties": {"work of separation": {"bar": "missed, with an error in a change of 1.18 J/m², against a bar of 0.45 and 1.44 for predicting no change", "least_change_taken_as_resolved": "1.45 J/m²"}, "contact potential": {"bar": "missed, with an error in a change of 0.41 eV, against a bar of 0.30 and 0.82 for predicting no change", "least_change_taken_as_resolved": "0.45 eV"}}}, "warnings": ["Nothing tests how far the two crystals would react in time, or whether this interface could be grown. Other faces, endings or oxygen contents can give very different values."], "substrate": {"formula": "NiSi2", "space_group": "Fm-3m", "lattice_lengths_A": [5.375, 5.375, 5.375], "face": "(111)", "cells_in_the_ending": 1, "outer_planes_before_relaxing": "Si, Ni at 0.8 Å, Si at 1.6 Å", "on_the_relaxed_bare_face": "each element's outermost atom lies at a depth of 0.0 Å for Si and 0.7 Å for Ni", "bare_work_function_eV": 4.65}, "film": {"formula": "Au", "space_group": "Fm-3m", "lattice_lengths_A": [4.112, 4.112, 4.112], "face": "(111)", "cells_in_the_ending": 1, "outer_planes_before_relaxing": "Au, Au at 2.4 Å", "note": "The lattice lengths are the unstrained crystal's, and the bare levels the strained film's.", "bare_work_function_eV": 5.31}, "fit": "7 cells of Au(111) on 4 of NiSi₂(111), with [3-1-2] along [10-1], in 50.0 Å² and 83 atoms; the film is strained by −1.2% and −1.2% in the plane and +1.7% along its normal", "values": {"work_of_separation_J_per_m2": 2.25, "shortest_distance_across_A": 2.4, "contact_potential_eV": 0.66}, "standard_errors": {}, "definitions": {"work_of_separation_J_per_m2": "The energy to part the interface into two relaxed slabs, with the film still strained.", "shortest_distance_across_A": "The shortest distance between an atom of the substrate and one of the film.", "contact_potential_eV": "The film's work function less the substrate's, on the bare faces that join."}, "search": ["the learned potential PET-MAD, with D3's dispersion, relaxed 32 placings, and has a work of separation of 2.33 J/m² for this one", "NiSi₂ ends, before relaxing and in one cell of its face, in Si, Ni at 0.8 Å, Si at 1.6 Å"], "other_endings": [], "bonding": "shortest distance across 2.40 Å (Au–Si, the film's atom first); contacts within 1.17 times their covalent radii and 0.7 Å of both atoms' shortest: Au–Si 14.0 per nm² at 2.40–2.85 Å, Au–Ni 6.0 per nm² at 2.77–2.79 Å", "structure": {"cell_A": [[7.601, 0.0, 0.0], [-3.8, 6.582, 0.0], [0.0, 0.0, 35.84]], "symbols": "Si Ni Si Si Ni Si Si Ni Si Si Ni Si Si Ni Si Si Ni Si Si Ni Si Si Ni Si Si Ni Si Si Ni Si Si Ni Si Si Ni Si Si Ni Si Si Ni Si Si Ni Si Si Ni Si Au Au Au Au Au Au Au Au Au Au Au Au Au Au Au Au Au Au Au Au Au Au Au Au Au Au Au Au Au Au Au Au Au Au Au", "substrate_atoms": 48, "positions_from_the_learned_potential_A": [[-0.0, 2.2, 6.6], [7.6, 0.0, 7.36], [1.9, 1.1, 8.08], [7.6, 0.0, 9.65], [1.9, 1.1, 10.45], [-0.0, 2.2, 11.2], [1.91, 1.1, 12.75], [0.0, 2.2, 13.51], [-3.8, 6.58, 14.24], [0.01, 2.18, 15.85], [-3.8, 6.58, 16.48], [1.89, 1.09, 17.33], [-1.9, 5.49, 6.6], [5.7, 3.3, 7.36], [-0.0, 4.39, 8.08], [5.7, 3.29, 9.65], [-0.0, 4.39, 10.45], [-1.9, 5.49, 11.2], [-0.0, 4.39, 12.75], [-1.9, 5.48, 13.51], [-1.89, 3.29, 14.29], [-1.91, 5.47, 15.86], [-1.89, 3.28, 16.55], [0.01, 4.38, 17.35], [3.8, 2.2, 6.6], [3.8, 0.0, 7.36], [5.7, 1.1, 8.08], [3.8, 0.0, 9.65], [5.7, 1.1, 10.45], [3.8, 2.2, 11.2], [5.7, 1.1, 12.75], [3.8, 2.19, 13.53], [-0.01, 6.58, 14.29], [3.81, 2.19, 15.9], [-0.01, 6.58, 16.55], [5.72, 1.09, 17.35], [1.9, 5.49, 6.6], [1.9, 3.3, 7.36], [3.8, 4.39, 8.08], [1.9, 3.29, 9.65], [3.8, 4.39, 10.45], [1.9, 5.49, 11.2], [3.8, 4.38, 12.75], [1.89, 5.49, 13.51], [1.9, 3.3, 14.27], [1.9, 5.5, 15.85], [1.91, 3.3, 16.53], [3.79, 4.4, 17.34], [2.22, 2.48, 29.24], [1.68, 4.05, 26.76], [0.59, 2.79, 24.34], [2.2, 2.52, 21.96], [1.71, 3.94, 19.15], [-0.49, 1.54, 29.24], [-1.04, 3.11, 26.76], [5.47, 1.85, 24.34], [-0.47, 1.57, 21.93], [-1.15, 3.14, 19.18], [-2.12, 6.24, 29.24], [1.14, 1.22, 26.76], [-3.76, 6.56, 24.34], [-2.11, 6.21, 21.92], [1.15, 1.19, 19.59], [4.39, 0.6, 29.24], [3.85, 2.17, 26.76], [2.76, 0.91, 24.34], [4.37, 0.56, 21.97], [3.85, 2.16, 19.66], [2.77, 5.3, 29.24], [6.02, 0.28, 26.76], [1.13, 5.61, 24.34], [2.73, 5.31, 21.93], [6.04, 0.33, 19.59], [4.94, 3.42, 29.24], [4.39, 4.99, 26.76], [3.3, 3.73, 24.34], [4.98, 3.42, 21.96], [4.33, 4.99, 19.59], [0.05, 4.36, 29.24], [-0.49, 5.93, 26.76], [-1.58, 4.67, 24.34], [0.05, 4.36, 21.67], [-0.43, 6.0, 19.2]], "relaxed_positions_A": [[-0.0, 2.2, 6.6], [7.6, 0.0, 7.36], [1.9, 1.1, 8.08], [7.6, 0.0, 9.65], [1.9, 1.1, 10.45], [-0.0, 2.2, 11.2], [1.91, 1.09, 12.77], [0.0, 2.2, 13.51], [-3.8, 6.58, 14.28], [0.01, 2.19, 15.88], [-3.8, 6.58, 16.52], [1.9, 1.07, 17.34], [-1.9, 5.49, 6.6], [5.7, 3.3, 7.36], [-0.0, 4.39, 8.08], [5.7, 3.29, 9.65], [-0.0, 4.39, 10.45], [-1.9, 5.49, 11.2], [0.0, 4.39, 12.76], [-1.9, 5.48, 13.52], [-1.9, 3.29, 14.32], [-1.9, 5.48, 15.88], [-1.89, 3.29, 16.58], [0.01, 4.38, 17.4], [3.8, 2.2, 6.6], [3.8, 0.0, 7.36], [5.7, 1.1, 8.08], [3.8, 0.0, 9.65], [5.7, 1.1, 10.45], [3.8, 2.2, 11.2], [5.7, 1.1, 12.76], [3.8, 2.19, 13.54], [-0.0, 6.58, 14.32], [3.81, 2.19, 15.93], [0.0, 6.58, 16.58], [5.72, 1.11, 17.35], [1.9, 5.49, 6.6], [1.9, 3.3, 7.36], [3.8, 4.39, 8.08], [1.9, 3.29, 9.65], [3.8, 4.39, 10.45], [1.9, 5.49, 11.2], [3.8, 4.38, 12.76], [1.9, 5.49, 13.51], [1.9, 3.3, 14.31], [1.9, 5.49, 15.88], [1.9, 3.29, 16.57], [3.78, 4.39, 17.35], [2.23, 2.47, 29.25], [1.68, 4.04, 26.77], [0.59, 2.78, 24.35], [2.19, 2.52, 22.0], [1.69, 3.95, 19.25], [-0.49, 1.53, 29.25], [-1.03, 3.1, 26.77], [5.48, 1.84, 24.35], [-0.48, 1.57, 21.95], [-1.15, 3.15, 19.27], [-2.12, 6.23, 29.25], [1.14, 1.21, 26.77], [-3.75, 6.55, 24.35], [-2.11, 6.21, 21.95], [1.15, 1.18, 19.61], [4.4, 0.59, 29.25], [3.86, 2.15, 26.77], [2.76, 0.9, 24.35], [4.37, 0.56, 22.01], [3.85, 2.17, 19.73], [2.77, 5.29, 29.25], [6.03, 0.27, 26.77], [1.14, 5.6, 24.35], [2.73, 5.31, 21.95], [6.04, 0.33, 19.61], [4.94, 3.41, 29.25], [4.4, 4.98, 26.77], [3.31, 3.72, 24.35], [4.98, 3.42, 22.01], [4.33, 4.98, 19.62], [0.06, 4.35, 29.25], [-0.49, 5.92, 26.77], [-1.58, 4.66, 24.35], [0.05, 4.36, 21.66], [-0.43, 6.01, 19.27]], "largest_force_eV_per_A": 0.037}, "run_times": ["structure search with the learned potential PET-MAD and D3 (83 atoms): 120 s on 16 vCPUs (AMD EPYC).", "r²SCAN+rVV10 relaxation of a slab in our DFT code, 3 runs (35 to 83 atoms): 80 to 416 s each on 16 vCPUs (AMD EPYC).", "r²SCAN+rVV10 single point of a slab in our DFT code, 3 runs (35 to 83 atoms): 25 to 269 s each on 16 vCPUs (AMD EPYC)."]}